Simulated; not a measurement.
{"formula": "Cs6PbBr8", "space_group": "R-3", "property": "refractive index and optical absorption", "method": {"name": "r²SCAN with spin–orbit coupling, by independent particles, with the shift that would give HSE06's gap without the coupling, and without excitons, local fields or phonons", "program": "dft", "known_error": "In our tests it missed 15 measured gaps of compounds of Tl, Pb or Bi by 0.4 eV on average, mostly too low, and eight refractive indices were 4% too high."}, "notes": ["Each transition is smeared by 0.1 eV, which limits how well an onset is placed.", "In our tests on five halides of Tl or Pb, HSE06's gap with the coupling was 0.4 to 1.0 eV narrower than the measured one.", "The remaining notes are on the crystal's structure and ground state.", "Without spin–orbit coupling, the gap in r²SCAN+rVV10 of a halide of Tl or Pb is typically about 10% too narrow.", "With spin–orbit coupling a gap in r²SCAN+rVV10 is usually too narrow, so it needn't be nearer the real one than the gap without."], "structure": {"cell": {"a": 10.367, "c": 20.815}, "sites": [["Cs", "18f", 0.0168, 0.407, 0.9187], ["Pb", "3a", 0, 0, 0], ["Br", "6c", 0, 0, 0.3442], ["Br", "18f", 0.0081, 0.2468, 0.082]], "relaxed_in": "r²SCAN+rVV10", "starting_structure": "a calculated one from the Alexandria database"}, "values": {"refractive_index_at_long_wavelengths": 1.76, "electronic_permittivity": 3.11, "refractive_index_at_589_nm": 1.81, "birefringence_at_long_wavelengths": 0.007, "birefringence_at_589_nm": 0.008, "abbe_number": 21, "onset_of_direct_absorption_at_1_per_μm_eV": 4.09, "onset_above_band_gap_eV": 0.02, "onset_of_direct_absorption_at_10_per_μm_eV": 4.09, "direct_absorption_at_589_nm_per_μm": 0, "efficiency_of_an_ideal_solar_cell_0.5_μm_thick_by_direct_absorption_percent": 0.0}, "ground_state": {"method": "r²SCAN+rVV10", "program": "dft", "energy_above_hull_meV_per_atom": 31, "magnetic_order": "none"}, "notes_on_the_results": {"notes": ["Every transition is moved up by 0.44 eV, which without the coupling would make the least direct gap 4.97 eV, as in HSE06. The coupling narrows r²SCAN's least direct gap by 0.89 eV, to 3.65 eV, which the shift makes 4.09 eV. It narrows r²SCAN's band gap by 0.89 eV, and the same change turns the 4.95 eV in HSE06 into 4.07 eV.", "Up to 11 eV, the mean ε₂, smoothed by 0.1 eV, has peaks of 2.4 at 5.1 eV, 3.2 at 6.4 eV and 3.1 at 8.0 eV.", "Without the coupling, by the same functional and shift, absorption would reach 1 per μm at 4.97 eV, which is 0.02 eV above its band gap of 4.95 eV; the index at 589 nm would be 1.79; the Abbe number would be 25.4; a film's efficiency would be 0.0%."]}, "run_times": {"this_property": ["r²SCAN single point, 2 runs (15 atoms): 19 s (3×3×3 k-mesh) and 33 s (4×4×4 k-mesh) on 4 vCPUs (Intel Xeon).", "r²SCAN single point with band energies, 2 runs (15 atoms, 3×3×3 k-mesh): 5 s (bands at 24 k-points) and 16 s (bands at 30 k-points) on 16 vCPUs.", "r²SCAN single point with band energies (15 atoms, 3×3×3 k-mesh, bands at 15 k-points): 35 s on 4 vCPUs (Intel Xeon).", "HSE06 single point with band energies (15 atoms, 2×2×2 k-mesh, bands at 4 k-points): 14 s on 16 vCPUs (AMD EPYC).", "r²SCAN+SOC single point with band energies (15 atoms, 3×3×3 k-mesh, with a search for the band edges over many further k-points): 8 s on 16 vCPUs (AMD EPYC).", "r²SCAN+SOC single point with independent-particle optics (15 atoms, 3×3×3 k-mesh, 9×9×9 k-mesh for the optics, 338 bands): 12 min on 16 vCPUs (Intel Xeon).", "r²SCAN single point with independent-particle optics (15 atoms, 3×3×3 k-mesh, 9×9×9 k-mesh for the optics, 169 bands): 48 s on 16 vCPUs (AMD EPYC).", "r²SCAN single point with independent-particle optics (15 atoms, 3×3×3 k-mesh, 169 bands, k·p interpolation between the k-points): 81 s on 4 vCPUs (Intel Xeon).", "Together these used 3.7 vCPU-hours."]}}